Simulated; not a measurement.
{"formula": "CsLiMnI4", "space_group": "P2_1/m", "property": "electric field gradients and quadrupole couplings", "method": {"name": "r²SCAN+U+rVV10 (U = 1.7 eV on Mn)", "program": "dft", "known_error": "In our tests on 74 crystals, none a known magnet or with a U, 83 quadrupole couplings lay typically 10% from the measured ones, but small ones can be far off, and in four salts with nearly degenerate d orbitals Fe's Mössbauer splittings were mostly 1.6 to 3 times too large."}, "notes": ["The gradients are for atoms at rest. Vzz is the tensor's principal value of largest size. A coupling is the size of eQVzz/h, for the isotope's tabulated quadrupole moment Q (Stone, IAEA, INDC(NDS)-0833, 2021). A site's number counts its element's sites in the structure's order.", "Spin–orbit coupling is left out, which can move the gradients at and beside I. In our tests it moved some heavy elements' by next to nothing, and Bi's in Bi₂Se₃ by over half.", "The gradients are those of the magnetic state, whose order, uneven filling of the orbitals or slight distortion can give a site a gradient or an asymmetry that the structure's symmetry forbids. Where it makes a site's atoms differ, the largest is given. An NQR line leaves out the hyperfine field of that order, which would split it.", "The remaining notes are on the crystal's structure and ground state.", "In our tests on five chlorides and bromides, the gap in r²SCAN with a U was up to 1.5 eV too narrow.", "With spin–orbit coupling a gap in r²SCAN+U+rVV10 is usually too narrow, so it needn't be nearer the real one than the gap without.", "r²SCAN+U+rVV10 can choose the wrong magnetic order, or give one to a crystal that really has none."], "caution": "Some of these results are doubtful; see the notes after them.", "values": {"sites": {"Cs": {"Vzz_1e21_V_per_m2": 1.61, "asymmetry": 0.97, "isotope": "133Cs", "quadrupole_coupling_size_MHz": 0.133, "highest_NQR_line_MHz": 0.026}, "Li": {"Vzz_1e21_V_per_m2": 0.019, "asymmetry": 0.59, "isotope": "7Li", "quadrupole_coupling_size_MHz": 0.018, "highest_NQR_line_MHz": 0.01}, "Mn": {"Vzz_1e21_V_per_m2": 1.97, "asymmetry": 0.56, "isotope": "55Mn", "quadrupole_coupling_size_MHz": 15.7, "highest_NQR_line_MHz": 4.48}, "I1": {"Vzz_1e21_V_per_m2": 21.5, "asymmetry": 0.28, "Vzz_axis": "towards a neighbouring Mn", "isotope": "127I", "quadrupole_coupling_size_MHz": 357, "highest_NQR_line_MHz": 106}, "I2": {"Vzz_1e21_V_per_m2": 25.8, "asymmetry": 0.76, "Vzz_axis": "towards a neighbouring Mn", "isotope": "127I", "quadrupole_coupling_size_MHz": 429, "highest_NQR_line_MHz": 118}, "I3": {"Vzz_1e21_V_per_m2": 16.8, "asymmetry": 0.27, "Vzz_axis": "towards a neighbouring Mn", "isotope": "127I", "quadrupole_coupling_size_MHz": 280, "highest_NQR_line_MHz": 82.8}}}, "structure": {"cell": {"a": 6.933, "b": 8.09, "c": 10.323, "beta": 106.59}, "sites": [["Cs", "2e", 0.2559, 0.25, 0.4272], ["Li", "2e", 0.3696, 0.25, 0.9988], ["Mn", "2e", 0.7091, 0.25, 0.8162], ["I", "2e", 0.8327, 0.25, 0.5918], ["I", "2e", 1.0006, 0.25, 0.0511], ["I", "4f", 0.4328, 0.0009, 0.7936]], "relaxed_in": "r²SCAN+U+rVV10 (U = 1.7 eV on Mn)", "starting_structure": "a calculated one from the Alexandria database"}, "ground_state": {"method": "r²SCAN+U+rVV10", "program": "dft", "energy_above_hull_meV_per_atom": 48, "magnetic_order": "antiferromagnetic"}, "notes_on_the_results": {"notes": ["By Löwdin's projections, I1's p orbital along the axis of Vzz holds 1.74 electrons, and the two across it 1.86 each on average; I2's p orbital along the axis of Vzz holds 1.74 electrons, and the two across it 1.91 each on average; I3's p orbital along the axis of Vzz holds 1.79 electrons, and the two across it 1.88 each on average. These counts move charge from anions to cations, so they compare only between sites with like neighbours, and to about 0.03 electron. In our tests an imbalance of under 0.2 electron followed the gradient poorly.", "Where the asymmetry is near 1, Vzz's sign and axis say little."]}, "run_times": {"this_property": ["r²SCAN+U+rVV10 single point with electric field gradients (14 atoms, 72 k-points, spin-polarised): 1.7 min on 16 vCPUs (Intel Xeon).", "r²SCAN+U+rVV10 single point (14 atoms, 72 k-points, spin-polarised): 2.0 min on 16 vCPUs (Intel Xeon).", "Together these used 61 vCPU-minutes."]}}